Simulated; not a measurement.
{"step": "CH2CH* → CH2* + CH*", "face": "Ni(111)", "about": "Part of a network of reactions for the thermal atomic layer deposition of Ni on itself. The slab was cut from the crystal at rev-vdW-DF2's lattice (a = 3.497 Å), and is 6.1 Å thick, with its lowest 50% of atoms held. It's a magnet in rev-vdW-DF2, with up to 0.7 μB on an atom, and the learned potentials that proposed its structures take no spin. In rev-vdW-DF2's tests of this slab with Cl, CO and an adatom, a finer k-mesh than the energies' moved an energy of adsorption by up to 0.01 eV (0.8%), a wider cell (where the site was the same) by 0.007 eV (0.4%), and more held layers by 0.01 eV (0.6%), where the percentages are of those energies' mean size. r²SCAN+rVV10 makes the clean slab a stronger magnet than rev-vdW-DF2 does (0.81 μB an atom against 0.65), and can stand apart on it: counted from CH₄ and H₂, it puts a C atom 0.48 eV higher, against at most 0.13 on the pure metals without spin.", "method": "Plane-wave PAW DFT in our DFT code. rev-vdW-DF2 made the structures and vibrations, from starts that learned potentials proposed, and r²SCAN+rVV10, optB88-vdW and RPBE are single points on those structures. optB88-vdW is close kin to rev-vdW-DF2, so their agreement shows little, and RPBE has no dispersion, so it binds large fragments too weakly. A star marks what is adsorbed. Each fragment is alone in its cell on a clean face, where a film that grows is crowded and rough. Energies are electronic, with no zero-point energy unless they say so. The slab is Ni64, with its lowest 32 atoms held, in a cell of 0.85 nm² by 22.5 Å, with a dipole correction. Its k-mesh is 2×2 shifted for structures and 3×3 shifted for energies, which are extrapolated from a Gaussian smearing of 0.2 eV. Each energy had a search for lower electronic states. rev-vdW-DF2's also tested for a magnet, and the other methods have spin only where it found one. Wavenumbers are with the slab held still, so by the reduced mass the stretch of a bond to one of its atoms is too low, by up to about half where that atom is much the lighter. Reactants and products are each at their lowest found, and apart, from runs that aren't among those timed here. Atoms count as bonded within 1.22 times the sum of their covalent radii plus 0.1 Å, and hollows of different stacking aren't told apart.", "search": "The learned potential PET-MAD began 18 scans and 40 guesses with the bonds half made, and refined the lowest, which it also tried at 24 other places. Another learned potential climbed from 32 copies of the lowest tops. DFT tried 1 of the lowest paths, and a lower one may exist. Moves between sites and conformers are taken to be faster than the step. One calculator jumped between all these structures, which is the likely cause of any warning on its trajectory's energy.", "known_errors": ["Against 15 barriers of small molecules on Ru, Rh, Ir and NiAl, derived from measurements (three are those of functionals that match molecular beams, one of them RPBE), the mean absolute error was 0.41 eV (46% of the mean size) in rev-vdW-DF2, 0.50 (55%) in r²SCAN+rVV10, 0.35 (39%) in optB88-vdW and 0.16 (18%) in RPBE. On average rev-vdW-DF2 put the 7 from the gas 0.56 eV (77%) too low, the 5 splittings on the surface 0.29 eV (31%) too low and the 3 recombinations 0.28 eV (22%) too high. In rev-vdW-DF2, 29 differences between them of over 0.2 eV (0.87 on average) were 58% off, and 86% had the right sign. So rev-vdW-DF2 missed our pass mark (0.2 eV and 25%, with differences under 50% off and 85% right in sign). RPBE met it. Trends between faces are barely tested. No measured case had a halogen, a precursor or a large ligand, or was on Mo or a silicide.", "A random 162 steps were searched again on PET-MAD alone, about three times as hard and from another seed. In rev-vdW-DF2 its top was over 0.1 eV lower (about 14% of a typical barrier) in 24, and that much higher in 11. Only 10 of the lower ones were converged saddles that lead to the products, and those were at most 0.5 eV lower.", "As a test of the program alone, VASP made r²SCAN+rVV10 single points on the same structures for 1099 steps of smaller fragments without spin. Its barriers differed from our DFT code's by a mean 0.004 eV (0.6% of their mean size), and by at most 0.03."], "outcome": "The top is a saddle that was converged on DFT's forces, with a negative curvature along its mode. DFT relaxations from its two sides gave the structures before and after it. Those could stop at 0.05 eV/Å, so either may be a shelf and no true minimum.", "top_above_the_reactants_eV": {"rev-vdW-DF2": 0.77, "r²SCAN+rVV10": 0.87, "optB88-vdW": 0.84, "RPBE": 0.88, "range": "0.11 eV, 13% of their mean size (0.10 eV without RPBE)"}, "reaction_energy_eV": {"rev-vdW-DF2": 0.02, "r²SCAN+rVV10": 0.16, "optB88-vdW": 0.06, "RPBE": 0.11, "range": "0.14 eV, of values near zero (0.14 eV without RPBE)", "signs": "too near zero to tell"}, "rates": {"about": "By transition-state theory, at kT/h over the highest in free energy of the top and the two sides, with no tunnelling, diffusion or count of equivalent paths. Where two fragments meet, a constant is per site, and is to be multiplied by both coverages. The adsorbate's atoms vibrate harmonically on a rigid slab, with imaginary modes and those under 50 cm⁻¹ raised to that, which understates the entropy of what is loosely bound.", "°C": [200, 300, 400], "forward": {"rev-vdW-DF2_zero_point_change_to_the_top_eV": -0.09, "rev-vdW-DF2_prefactor_over_the_top_at_300_°C_per_s": "5.1e+12", "log10_rate_constant_per_s": {"rev-vdW-DF2": [5.4, 6.7, 7.6], "r²SCAN+rVV10": [4.3, 5.8, 6.9], "optB88-vdW": [4.7, 6.1, 7.2], "RPBE": [4.2, 5.8, 6.8], "range": [1.2, 0.9, 0.8], "range_without_RPBE": [1.1, 0.9, 0.7]}}, "backward": {"rev-vdW-DF2_zero_point_change_to_the_top_eV": 0.01, "rev-vdW-DF2_prefactor_over_the_top_at_300_°C_per_s": "7.2e+12", "log10_rate_constant_per_s": {"rev-vdW-DF2": [4.6, 6.1, 7.1], "r²SCAN+rVV10": [5.1, 6.5, 7.5], "optB88-vdW": [4.4, 5.9, 6.9], "RPBE": [4.5, 6.0, 7.0], "range": [0.7, 0.6, 0.6], "range_without_RPBE": [0.7, 0.6, 0.6]}}}, "in_rev-vdW-DF2": {"apart": {"CH2CH*": "C to 3 Ni; H to 1 Ni; C to 1 Ni", "CH2*": "C to 3 Ni; H to 1 Ni", "CH*": "C to 3 Ni"}, "along_the_path": {"before": {"eV_against_the_top_on_the_structures_mesh": -0.71, "parting_C1–C3_Å": 1.44, "bonded": "C to 3 Ni; C to 2 Ni"}, "top": {"eV_against_the_top_on_the_structures_mesh": 0.0, "parting_C1–C3_Å": 1.93, "bonded": "C to 3 Ni (×2); H to 1 Ni"}, "after": {"eV_against_the_top_on_the_structures_mesh": -0.57, "parting_C1–C3_Å": 2.78, "bonded": "C to 3 Ni (×2); H to 1 Ni"}}, "at_the_top": {"bonds_to_the_slab_Å": {"C1–Ni(s)": [1.86, 1.87, 1.98], "C3–Ni(s)": [1.92, 2.04, 2.15], "H4–Ni(s)": [1.83]}, "own_bonds_Å": {"C1–H2": 1.1, "C1–C3": 1.93, "C3–H4": 1.14, "C3–H5": 1.1}, "bader_charge_e": -0.64, "bader_charges_e": {"C1": -0.44, "H2": 0.09, "C3": -0.4, "H4": 0.04, "H5": 0.08}, "work_function_eV": {"clean": 5.33, "with_it": 4.8}, "d_band_centre_of_the_bonded_atoms_when_clean_eV": -1.46, "moment_of_the_cell_μB": {"clean": 41.45, "with_it": 39.73}, "largest_move_of_a_slab_atom_Å": 0.14, "wavenumbers_cm-1": "466i 234 276 406 485 530 582 614 716 798 896 1351 2556 2974 2998", "structure_Å": "C1 0.00 0.00 1.28; H2 0.19 0.22 2.34; C3 -0.94 -1.67 1.44; H4 -1.91 -1.20 1.81; H5 -0.54 -2.23 2.30; Ni(s) -1.08 0.93 0.06; Ni(s) 0.24 -1.30 -0.03; Ni(s) 1.37 0.87 0.13; Ni(s) -1.07 -3.35 0.11; Ni(s) -2.36 -1.24 0.04"}}, "run_times": ["a search for a fragment's poses with the learned potential PET-MAD (69 atoms): 86 s on 16 vCPUs (AMD EPYC).", "a search for a step's saddles with the learned potential PET-MAD (69 atoms): 311 s on 16 vCPUs (AMD EPYC).", "rev-vdW-DF2 search for a saddle and its ends in our DFT code, with the learned potential PET-MAD choosing the steps (69 atoms): 796 s on 16 vCPUs (Intel Xeon).", "rev-vdW-DF2 relaxation of a slab in our DFT code (64 atoms): 78 s on 16 vCPUs (AMD EPYC).", "rev-vdW-DF2 single point on a slab in our DFT code, with a search for lower electronic states, 3 runs (64 to 69 atoms): 145 to 845 s each on 16 vCPUs (AMD EPYC, Intel Xeon).", "r²SCAN+rVV10 single point on a slab in our DFT code, with a search for lower electronic states, 2 runs (64 to 69 atoms): 493 to 550 s each on 16 vCPUs (AMD EPYC, Intel Xeon).", "optB88-vdW single point on a slab in our DFT code, with a search for lower electronic states, 2 runs (64 to 69 atoms): 158 to 204 s each on 16 vCPUs (AMD EPYC).", "RPBE single point on a slab in our DFT code, with a search for lower electronic states, 2 runs (64 to 69 atoms): 133 to 316 s each on 16 vCPUs (AMD EPYC, Intel Xeon).", "searches for saddles and their ends with a learned potential, and not DFT (69 atoms): 4 s on one shared H100.", "rev-vdW-DF2 force constants of an adsorbate by finite differences in our DFT code (69 atoms): 1,625 s on 16 vCPUs (Intel Xeon)."]}